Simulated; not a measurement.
{"formula": "Li3Rh2NpS6", "space_group": "C2/m", "property": "refractive index and optical absorption", "method": {"name": "r²SCAN by independent particles, moved to HSE06's gap, without excitons, local fields, phonons or spin–orbit coupling", "program": "dft", "known_error": "We have no test on magnets, and in our tests on 54 other crystals with direct gaps over 1.2 eV, it missed the refractive index measured below the gap by 3% on average."}, "notes": ["Spin–orbit coupling, which is left out, splits a partly filled f shell, and may change the gap and this spectrum markedly.", "The onsets share the error of HSE06's gap. We have no test on such magnets, and in our tests on four magnetic dioxides of actinides HSE06 missed the measured gap by 0.3 eV on average.", "The remaining notes are on the crystal's structure and ground state.", "A partly filled 5f shell has several states in r²SCAN, and a calculation can end in one that is up to 0.1 eV per atom above the lowest, with another gap and another ranking of the magnetic orders.", "The ground state's moments on neptunium are the spins alone, without the orbital moments that spin–orbit coupling brings. The real moments on neptunium, and their order, may be quite different, or they may vanish.", "r²SCAN puts the filled 5f levels of neptunium too high and the empty ones too low, so the real gap may be much wider than r²SCAN's.", "With spin–orbit coupling a gap in r²SCAN is usually too narrow, so it needn't be nearer the real one than the gap without.", "r²SCAN can choose the wrong magnetic order, or give one to a crystal that really has none."], "caution": "Some of these results are doubtful; see the notes after them.", "values": {"refractive_index_at_long_wavelengths": 3.28, "electronic_permittivity": 10.7, "refractive_index_at_589_nm": 2.84, "refractive_index_at_589_nm_by_polarisation": {"at 5° from a": 2.93, "along b": 3.02, "nearly perpendicular to the ab plane": 2.85}, "birefringence_at_long_wavelengths": 0.657, "birefringence_at_589_nm": 0.175, "abbe_number": null, "onset_of_direct_absorption_at_1_per_μm_eV": 1.41, "onset_above_band_gap_eV": 0.21, "onset_of_direct_absorption_at_10_per_μm_eV": 1.5, "direct_absorption_at_589_nm_per_μm": 37, "efficiency_of_an_ideal_solar_cell_0.5_μm_thick_by_direct_absorption_percent": 27.1}, "structure": {"cell": {"a": 6.171, "b": 10.668, "c": 6.54, "beta": 108.3}, "sites": [["Li", "2a", 0, 0, 0], ["Li", "4g", 0, 0.336, 0], ["Rh", "4h", 0, 0.1668, 0.5], ["Np", "2d", 0, 0.5, 0.5], ["S", "4i", 0.2083, 0, 0.7355], ["S", "8j", 0.2371, 0.1858, 0.2672]], "relaxed_in": "r²SCAN", "starting_structure": "a calculated one from the Alexandria database"}, "ground_state": {"method": "r²SCAN", "program": "dft", "energy_above_hull_meV_per_atom": 40, "magnetic_order": "antiferromagnetic"}, "notes_on_the_results": {"notes": ["Every transition is moved up by 0.76 eV, which makes the least direct gap 1.37 eV, as in HSE06. The band gap in HSE06 is 1.19 eV, and without phonons nothing is absorbed between the two.", "The transition across r²SCAN's least direct gap is weak: its Kane energy 2|p|²/m is 0.07 eV, as a mean over polarisations. That is summed over the 2 transitions within about 0.03 eV of the lowest. The first transition at that point whose mean Kane energy is 1 eV or more lies 2.19 eV higher.", "Some polarisation reaches 1 per μm at 1.38 eV, and at 1.50 eV all of them do, a spread of 0.12 eV. The first polarisation lies along a and the last nearly perpendicular to the ab plane, 85° apart.", "Up to 8 eV, the mean ε₂, smoothed by 0.1 eV, has peaks of 9.9 at 2.0 eV and 12 at 4.4 eV.", "Light of 589 nm lies above the direct gap, so the index there is the real part of a complex one, which we haven't tested and which can change fast with the wavelength. The mean index doesn't rise from 656 nm to 486, where it is 3.51 and 2.67, so it has no Abbe number.", "Sunlight (AM1.5G) offers 40.4 mA/cm² above the band gap of 1.19 eV, of which a film 500 nm thick on a mirror, with no reflection at its front, absorbs 33.0 by direct transitions. With only the radiative loss of a perfect absorber with that gap, a film's efficiency would be 27.1%. That is as uncertain as the absorption near the edge.", "The shift exceeds the gap that it corrects, so the strength of the absorption near the edge is uncertain. Where that absorption is strong, the index is uncertain too, even at long wavelengths. In a magnet one shift for all transitions is crude, and those within an ion's own shell, which colour many such crystals, are missing. With Np, spin–orbit coupling could lower the edge by anything from almost nothing to about 1.2 eV, and no value from this spectrum is corrected for that. If p, d or f levels of Np form a band edge, spin–orbit coupling mixes them, which can brighten a weak or forbidden transition, though not one that parity forbids, and can shrink the spread between polarisations. r²SCAN misplaces the f levels of Np, so the transitions from or to them are unreliable."]}, "run_times": {"this_property": ["HSE06 single point with band energies, 2 runs (24 atoms, 18 k-points, bands at 10 k-points, spin-polarised): 12 min each on 16 vCPUs (Intel Xeon).", "PBEsol+U single point, 2 runs (24 atoms, 8 k-points, spin-polarised): 19 to 26 s each on 4 vCPUs (Intel Xeon).", "PBEsol+U search for the lowest filling of the orbitals (24 atoms, 8 k-points, spin-polarised, light settings): 74 s on 4 vCPUs (Intel Xeon).", "r²SCAN single point with independent-particle optics, 2 runs (24 atoms, 96 k-points, spin-polarised): 69 s (1 k-point for the optics, 77 empty bands) and 33 min (127 empty bands, k·p interpolation between the k-points) on 16 vCPUs (Intel Xeon).", "Together these used 16 vCPU-hours."]}}